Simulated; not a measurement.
{"formula": "Mg3Cu13", "space_group": "P4mm", "property": "relaxed structure and formation energy", "method": {"name": "r²SCAN", "program": "dft", "known_error": "On alloys and other crystals with few anions or none in our tests, it missed measured formation enthalpies by 0.05 eV per atom and volumes by 1.5% on average. Its competing phases and elements may have used any of our builds. Put on one zero, their energies agreed within 0.13 meV per atom in nine of ten, but about one magnetic run in fifty ended in another state."}, "notes": ["A learned potential took the relaxation's first steps, and DFT finished it. No distortion of lower symmetry was looked for, except any that an order of spins or orbitals brings, so the crystal may be unstable against one.", "The hull is built from a list of measured and predicted phases of these elements, in the same method. Most of those were relaxed by a learned potential and then loosely by DFT, which in a few left the potential's cell as it was.", "In our tests the cohesive energies of 22 transition metals missed by 0.4 eV per atom on average, and a compound carries its elements' errors in proportion.", "The states at the Fermi level are averaged over about 0.1 eV.", "A label such as Mg1 counts that element's sites, in the structure's order.", "The formation energy is relative to hcp Mg and fcc Cu.", "Our list of phases has no other structure of this formula, so none was compared."], "values": {"formation_energy_eV_per_atom": -0.022, "energy_above_hull_meV_per_atom": 49, "cohesive_energy_eV_per_atom": 3.51, "band_gap_eV": 0.0, "states_at_fermi_level_per_eV_per_atom": 0.25, "unenhanced_sommerfeld_coefficient_mJ_per_K2_per_mol_of_atoms": 0.59, "density_g_per_cm3": 7.45, "volume_Å3_per_atom": 12.53, "magnetic_order": "none", "dimensions_of_bonding": 3, "is_polar": true, "nearest_neighbours_Å": {"Cu–Cu": 2.5, "Mg–Cu": 2.6}, "neighbours": {"Mg1, Mg2 and Mg3": "12 Cu at 2.60 to 2.66 Å [cuboctahedron]", "Cu1, Cu3 and Cu4": "4 Mg at 2.60 Å and 8 Cu at 2.62 to 2.67 Å [cuboctahedron]", "Cu2 and Cu5": "12 Cu at 2.50 to 2.60 Å [cuboctahedron]", "Cu6 and Cu7": "8 Cu at 2.60 to 2.67 Å and 4 Mg at 2.63 to 2.66 Å [cuboctahedron]", "Cu8 and Cu9": "10 Cu at 2.50 to 2.65 Å and 2 Mg at 2.63 to 2.64 Å [cuboctahedron]"}, "shortest_distances_of_other_pairs_Å": {"Mg–Mg": 3.68}, "lowest_mixture_of_other_formulas": [{"formula": "MgCu2", "space_group": "Fd-3m", "share_of_atoms": 0.562, "formation_energy_eV_per_atom": -0.126, "structure_is_from": "the Materials Project"}, {"formula": "Cu", "share_of_atoms": 0.438}], "energy_above_that_mixture_meV_per_atom": 49}, "structure": {"cell": {"a": 3.68, "c": 14.801}, "sites": [["Mg", "1a", 0, 0, 0], ["Mg", "1a", 0, 0, 0.2584], ["Mg", "1b", 0.5, 0.5, 0.5133], ["Cu", "1a", 0, 0, 0.5142], ["Cu", "1a", 0, 0, 0.7562], ["Cu", "1b", 0.5, 0.5, 0.0023], ["Cu", "1b", 0.5, 0.5, 0.2548], ["Cu", "1b", 0.5, 0.5, 0.7584], ["Cu", "2c", 0.5, 0, 0.1289], ["Cu", "2c", 0.5, 0, 0.3854], ["Cu", "2c", 0.5, 0, 0.6414], ["Cu", "2c", 0.5, 0, 0.8732]], "relaxed_in": "r²SCAN", "before_relaxation": {"source": "a guess, made by putting other elements into another crystal's structure, and relaxing or resizing it with learned potentials", "space_group": "P4mm", "cell": {"a": 3.676, "c": 14.871}, "sites": [["Mg", "1a", 0, 0, 0], ["Mg", "1a", 0, 0, 0.2577], ["Mg", "1b", 0.5, 0.5, 0.5122], ["Cu", "1a", 0, 0, 0.5139], ["Cu", "1a", 0, 0, 0.756], ["Cu", "1b", 0.5, 0.5, 0.001], ["Cu", "1b", 0.5, 0.5, 0.2555], ["Cu", "1b", 0.5, 0.5, 0.758], ["Cu", "2c", 0.5, 0, 0.1287], ["Cu", "2c", 0.5, 0, 0.3851], ["Cu", "2c", 0.5, 0, 0.6412], ["Cu", "2c", 0.5, 0, 0.8727]]}}, "notes_on_the_results": {"notes": ["The relaxed crystal is itself among the listed phases, one built by analogy with a form of Mg₃Au₁₃.", "No lower state came from starting with parallel spins."]}, "run_times": {"relaxation_and_ground_state": ["The learned potential PET-MAD, first guess at the structure, which DFT may not use (16 atoms): 17 s on 4 vCPUs (AMD EPYC).", "r²SCAN single point, 5 runs (16 atoms): from 27 s (50 k-points, spin-polarised) to 59 s (196 k-points, spin-polarised, light settings) on 4 vCPUs (Intel Xeon), summing to 3.9 min.", "r²SCAN relaxation (16 atoms, 196 k-points, 5 steps): 19 s on 16 vCPUs (Intel Xeon).", "r²SCAN single point with band energies (16 atoms, 256 k-points, bands at 123 k-points): 39 s on 16 vCPUs (Intel Xeon).", "Together these used 32 vCPU-minutes."]}}